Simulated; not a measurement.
{"formula": "Ba3Zn5In2O11", "space_group": "F-43m", "property": "relaxed structure and formation energy", "method": {"name": "r²SCAN", "program": "dft", "known_error": "On oxides and halides in our tests, it missed measured formation enthalpies by 0.07 eV per atom and volumes by 1% on average. Its competing phases and elements may have used one too. Put on one zero, their energies agreed within 0.13 meV per atom in nine of ten, but about one magnetic run in fifty ended in another state."}, "notes": ["A learned potential took the relaxation's first steps, and DFT finished it. No distortion of lower symmetry was looked for, except any that an order of spins or orbitals brings, so the crystal may be unstable against one.", "The hull is built from a list of measured and predicted phases of these elements, in the same method. Most of those were relaxed by a learned potential and then loosely by DFT, which in a few left the potential's cell as it was.", "A label such as Zn1 counts that element's sites, in the structure's order.", "The formation energy is relative to bcc Ba, hcp Zn, tetragonal In and O₂ molecules.", "Our list of phases has no other structure of this formula, so none was compared.", "The gap of an oxide of Zn, Cd, In or tetravalent Sn in r²SCAN is often half the real one."], "values": {"formation_energy_eV_per_atom": -2.073, "energy_above_hull_meV_per_atom": 0, "cohesive_energy_eV_per_atom": 4.43, "band_gap_eV": 2.29, "gap_is_direct": true, "least_direct_gap_eV": 2.29, "density_g_per_cm3": 6.38, "volume_Å3_per_atom": 14.18, "magnetic_order": "none", "dimensions_of_bonding": 3, "is_polar": false, "nearest_neighbours_Å": {"Zn–O": 1.92, "In–O": 2.17, "Ba–O": 2.75}, "neighbours": {"Ba": "9 O at 2.75 to 3.22 Å and 2 Zn at 3.22 Å", "Zn1": "4 O (1 at 1.92 and 3 at 1.93 Å) [ZnO₄ tetrahedron]", "Zn2": "4 O (2 at 1.95 and 2 at 2.01 Å) [ZnO₄ tetrahedron, angles 107 to 119°]", "In": "6 O (3 at 2.17 and 3 at 2.22 Å) [InO₆ octahedron]", "O1": "6 Ba at 2.75 Å", "O2": "4 Zn at 1.92 Å", "O3": "3 Zn at 2.01 Å and 3 Ba at 3.06 Å", "O4": "3 In at 2.22 Å and 3 Ba at 3.22 Å", "O5": "2 Zn at 1.93 and 1.95 Å (109° apart), 1 In at 2.17 Å and 2 Ba at 2.80 Å"}, "shortest_distances_of_other_pairs_Å": {"Zn–Zn": 3.14, "In–In": 3.21, "Ba–In": 3.56, "Zn–In": 3.66, "Ba–Ba": 3.89}, "lowest_mixture_of_other_formulas": [{"formula": "BaZnO2", "space_group": "P3_121", "share_of_atoms": 0.381, "formation_energy_eV_per_atom": -2.263, "structure_is_from": "the Materials Project"}, {"formula": "BaIn2O4", "space_group": "P2_1/m", "share_of_atoms": 0.333, "formation_energy_eV_per_atom": -2.17, "structure_is_from": "OQMD"}, {"formula": "ZnO", "space_group": "P6_3mc", "share_of_atoms": 0.286, "formation_energy_eV_per_atom": -1.636, "structure_is_from": "the Materials Project"}], "energy_above_that_mixture_meV_per_atom": -20}, "measured": ["Measured at an unlisted temperature: a = 13.359 Å (Scheikowski and Müller-Buschbaum, Zeitschrift für anorganische und allgemeine Chemie, 1993; COD 2002623). The relaxed volume is the same. In the measured cell, the relaxed fractional coordinates put every atom within 0.04 Å of its measured place.", "Measured: volume 14.19 Å³/atom (diffraction)."], "structure": {"cell": {"a": 13.357}, "sites": [["Ba", "24f", 0.2061, 0, 0], ["Zn", "16e", 0.4169, 0.4169, 0.4169], ["Zn", "24g", 0.0818, 0.25, 0.25], ["In", "16e", 0.6651, 0.6651, 0.6651], ["O", "4a", 0, 0, 0], ["O", "4b", 0.5, 0.5, 0.5], ["O", "16e", 0.1584, 0.1584, 0.1584], ["O", "16e", 0.8315, 0.8315, 0.8315], ["O", "48h", 0.1656, 0.1656, 0.5024]], "relaxed_in": "r²SCAN", "before_relaxation": {"source": "a measured one from the Crystallography Open Database", "space_group": "F-43m", "cell": {"a": 13.359}, "sites": [["Ba", "24f", 0.2052, 0, 0], ["Zn", "16e", 0.4171, 0.4171, 0.4171], ["Zn", "24g", 0.0803, 0.25, 0.25], ["In", "16e", 0.665, 0.665, 0.665], ["O", "4a", 0, 0, 0], ["O", "4b", 0.5, 0.5, 0.5], ["O", "16e", 0.157, 0.157, 0.157], ["O", "16e", 0.83, 0.83, 0.83], ["O", "48h", 0.165, 0.165, 0.502]]}}, "notes_on_the_results": {"notes": ["Through its 9 O, Ba shares faces with 4 Ba and 2 In, edges with 6 Zn, and corners with 5 Ba, 2 Zn and 4 In. Through its 4 O, Zn1 shares edges with 3 Ba, and corners with 6 Zn (Zn–O–Zn 109°) and 3 In. Through its 4 O, Zn2 shares edges with 4 Ba, and corners with 2 Ba, 6 Zn (Zn–O–Zn 104 to 109°) and 2 In. Through its 6 O, In shares faces with 3 Ba, edges with 3 In, and corners with 6 Ba and 6 Zn.", "The relaxed crystal is itself among the listed phases, one from the Materials Project, and the Materials Project or the COD lists a sample in its space group.", "No moments survive from a start with parallel spins.", "The band gap is direct, at Γ."]}, "run_times": {"relaxation_and_ground_state": ["The learned potential PET-MAD, first guess at the structure, which DFT may not use (42 atoms): 10 s on 4 vCPUs (Intel Xeon).", "r²SCAN single point, 2 runs (42 atoms): 26 s (16 k-points, spin-polarised) and 2.0 min (4×4×4 k-mesh) on 4 vCPUs (Intel Xeon).", "r²SCAN relaxation (42 atoms, 16 k-points, 4 steps): 47 s on 4 vCPUs (Intel Xeon Platinum 8259CL).", "r²SCAN single point with band energies, 2 runs (42 atoms, 16 k-points): 21 s (bands at 9 k-points) and 2.0 min (bands at 22 k-points) on 4 vCPUs.", "Together these used 23 vCPU-minutes."]}}